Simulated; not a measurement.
{"formula": "Ag2SO3", "space_group": "P2_1/c", "property": "point defect", "of": {"defect": "N on O's site", "site": ["O", "4e", 0.1644, 0.6238, 0.1281]}, "method": {"name": "HSE06 supercell at one k-point, with the atoms held where r²SCAN left them after a search in PBEsol, and corrected for its size", "program": "VASP 6.6.1, with our DFT code for the band gap and the permittivities, and pydefect 0.10.1 for the correction"}, "notes": ["Each charge's spin was chosen at a k-point that splits degenerate levels, and in PBEsol unless another came close there, so a higher one may be the true one. Only the nearest neighbours are listed, so longer bonds may be left out.", "The remaining notes are on the crystal's structure and ground state.", "r²SCAN puts Cu's and Ag's filled d levels too high, so such a compound's gap is typically 0.8 to 1.5 eV too narrow, and can close."], "caution": "Some of these results are doubtful; see the notes after them.", "values": {"host_band_gap_eV": 3.51, "stable_charges": [1, 0, -1], "transition_levels": [{"charges": "+1/0", "above_valence_band_eV": 0.07, "below_conduction_band_eV": 3.44}, {"charges": "0/-1", "above_valence_band_eV": 0.86, "below_conduction_band_eV": 2.65}]}, "structure": {"cell": {"a": 4.603, "b": 8.01, "c": 10.276, "beta": 111.88}, "sites": [["Ag", "4e", 0.069, 0.0217, 0.2027], ["Ag", "4e", 0.3652, 0.1129, 0.5641], ["S", "4e", 0.313, 0.7076, 0.6201], ["O", "4e", 0.1644, 0.6238, 0.1281], ["O", "4e", 0.3086, 0.6944, 0.4721], ["O", "4e", 0.3462, 0.2196, 0.784]], "relaxed_in": "r²SCAN", "starting_structure": "a measured one from the Crystallography Open Database"}, "ground_state": {"method": "r²SCAN", "program": "our DFT code", "energy_above_hull_meV_per_atom": 97, "magnetic_order": "none"}, "notes_on_the_results": {"notes": ["Charges from +3 to −1 were calculated, in a supercell of 96 atoms whose images lie 12.2 Å apart. There, at one mean-value k-point, away from Γ, VASP relaxed 16 defect structures with PBEsol, and then, with r²SCAN, the best at each charge that the defect held. A relaxation stops, often at its first step in the second functional, once it is predicted to gain under 4 meV more in the first or 8 meV in the second, and that gain is counted. One that runs out of steps may have up to 50 meV left. The size correction (after Kumagai and Oba) uses a static permittivity of 8.4 to 11.1 by axis. Of three sites it is on the one that is lowest at a charge of −1, by 0.15 and 0.20 eV in PBEsol. Its other charges were started only there, and on another site its levels may differ.", "VASP then ran HSE06 on four of the defect's structures and on the perfect cell, with the atoms held. Those are the states that were stable in r²SCAN or might become so, and the hybrid hasn't tested any other charge. The valence-band top is the perfect cell's highest level, moved by r²SCAN's step from its k-point to the true top, and the gap of 3.5 eV is HSE06's by our DFT code.", "As the Fermi level rises through the gap, the defect's charge goes from +1 to 0, then −1. (+1/0) lies 0.07 eV above the valence-band top and 3.44 eV below the conduction-band bottom. (0/−1) lies 0.86 eV above the valence-band top and 2.65 eV below the conduction-band bottom.", "Counting from the valence-band top, the study from r²SCAN's energies, in the same gap, has (+1/0) at 0.51 eV; (0/−1) at 1.15 eV.", "At a charge of −1, it has 1 S at 1.55 Å and 3 Ag at 2.15 to 2.29 Å, where O had 1 S at 1.53 Å and 1 Ag at 2.31 Å. At a charge of 0, with one unpaired electron and 57% of the atoms' spin on one N and one Ag, it has 1 S at 1.60 Å and 3 Ag at 2.15 to 2.30 Å, where O had 1 S at 1.53 Å and 1 Ag at 2.31 Å. At a charge of +1, with two unpaired electrons and 42% of the atoms' spin on one N and one Ag, it has 1 S at 1.62 Å and 3 Ag at 2.18 to 2.24 Å, where O had 1 S at 1.53 Å and 1 Ag at 2.31 Å.", "At a charge of +1, HSE06 leaves a force of 1.3 eV/Å, net of any in the perfect cell, on an atom, so that state might gain up to some tenths of an eV by relaxing.", "The level (+1/0) lies so near the valence-band top that the charge +1 may not be stable. HSE06 often makes so wide a gap too narrow, by a few tenths of an eV or, in the widest, by over 2 eV, so levels may lie further from one edge or both than is given, and one just inside the true gap may be missed."], "on_the_method": {"known_error": "Only two deep acceptors' levels were checked, which were 0.06 and 0.13 eV deeper than measured."}}, "run_times": {"this_property": ["Our DFT code, r²SCAN single point (24 atoms, 36 k-points): 14 s on 4 vCPUs (AMD EPYC).", "Our DFT code, HSE06 single point with band energies (24 atoms, 45 k-points, bands at 3 k-points): 5.0 min on 16 vCPUs (AMD EPYC).", "Our DFT code, r²SCAN single point with band energies (24 atoms, 64 k-points, bands at 4 k-points): 10 s on 16 vCPUs (AMD EPYC).", "Our DFT code, r²SCAN DFPT Γ-point phonons, permittivity and Born charges with their ground state (24 atoms, 54 k-points, further k-points of its own for the field's response): 6 s on one H100 GPU.", "pydefect, finite-size charge corrections, 28 runs: 1 to 4 s each on 4 vCPUs, summing to 72 s.", "Its runs, timed or not, include those on the perfect crystal, and the semilocal search for the defect's structures."]}}